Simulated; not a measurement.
{"material": "amorphous Y₀.₇Tb₀.₃O₁.₀₉N₀.₂₇ on 4H-SiC", "family": "amorphous insulators on GaN and silicon carbide", "design": {"channel": "4H-SiC", "host": "Y", "guest": "Tb", "share": 0.3, "nitrogen": 0.2}, "what": "band alignment of amorphous Y₀.₇Tb₀.₃O₁.₀₉N₀.₂₇ on 4H-SiC(0001)", "method": "The line-up is the mean of 10 stacks in r²SCAN, and the insulator's edges are the median of 6 vibrating cells in dielectric-dependent PBE0. All were quenched with the learned potential PET-MAD. The channel's edges are HSE06's, with spin–orbit coupling. The code is our DFT code, but for the channel's lattice and spin–orbit shift and the permittivity, which are VASP's. The interfaces are abrupt, with no interlayer. A stack has a gap if r²SCAN gives it over 0.3 eV at its one k-point. The others are averaged in, and the barriers are unsound if they are the majority. The optical permittivity is from r²SCAN in VASP.", "check_against_measurements": {"summary": "Barriers for holes were compared with 18 photoemission values from three groups, mostly of simple oxides on GaN. A change of insulator within one group's values was 0.63 eV off, against 1.03 eV for predicting no change, but among the metal oxides alone it was hardly better than predicting no change. Barriers for electrons failed the same check (1.6 eV off, no better than no change), and oxynitrides, the interface's own dipole and the other properties are unchecked.", "properties": {"barrier for holes": {"bar": "missed, with an error in a change of 0.63 eV, where 0.5 was allowed and predicting no change gives 1.03", "least_change_taken_as_resolved": "0.65 eV"}}, "failed": {"barrier for electrons": "an error in a change of 1.63 eV, against a bar of 0.50 and 1.60 for predicting no change"}}, "known_limit": "Against 12 measured cases on GaN and SiC, ten of this method's conduction edges were within about 0.8 eV, as often high as low. MgO's was about 3 eV too low, and that of an oxide of Al and Ti 1.5 eV too high. So a change in the barrier for electrons between insulators was no better than predicting none. Where our DFT code holds a lanthanide's 4f shell in the core, it uses pslibrary's PAW files with an added f projector. That projector was set by agreement with VASP, so a repeat in VASP isn't wholly independent.", "caveats": ["The learned potential treated Tb as Y. DFT has Tb with its 4f shell in the core, so the edges leave out any 4f levels.", "By our own rule, a cell is partly crystallised if its cations' strongest Bragg peak is over half a perfect crystal's. Glassy ones have 0.15 to 0.4 of it, and some lie between.", "The hybrid's gaps of these glasses can miss those of real films by about 2 eV either way. Silica's is 9.9 eV against a measured 8.9 (Afanas'ev and Stesmans, 2000), and MgO's barriers on GaN are 2.3 eV for holes and 0.1 for electrons, against a measured 1.2 and 2.8 (Supardan and colleagues, 2019)."], "percent_of_stacks_with_a_gap": 90.0, "channel_gap_ev": 3.137, "values": {"electron_barrier_ev": 0.121, "hole_barrier_ev": 0.584, "insulator_gap_ev": 3.841, "density_g_cm3": 5.686, "optical_permittivity": 4.288}, "standard_errors_of_sampling": {"electron_barrier_ev": 0.22, "hole_barrier_ev": 0.222, "insulator_gap_ev": 0.05, "density_g_cm3": 0.05, "optical_permittivity": 0.028}, "partly_crystallised_but_counted_with_the_rest": {"stacks": "1 of 10", "cells_of_the_glass": "1 of 6"}, "definitions": "The barrier for holes is the channel's valence edge less the insulator's, and that for electrons is the insulator's conduction edge less the channel's. By our own rule, the glass's valence edge passes over one filled level for every 20 anions, which in oxides usually puts it 0.2 to 0.7 eV under the highest, and with nitrogen can put it further. Its conduction edge passes over up to as many empty levels that are spread over fewer than ten atoms.", "run_times": ["r²SCAN and HSE06 on the channel's crystal in our DFT code (8 atoms): 8 s on 16 vCPUs (Intel Xeon).", "melt, quench and vibrations of the glass with PET-MAD, 6 runs (97 atoms): 1,461 to 2,241 s each on 4 vCPUs (AMD EPYC).", "r²SCAN relaxation of the glass in our DFT code, 6 runs (97 atoms): 212 to 545 s each on 16 vCPUs (Intel Xeon).", "levels of the glass in our DFT code, once with HSE06 and twice with dielectric-dependent PBE0, 6 runs (97 atoms): 328 to 853 s each on 16 vCPUs (Intel Xeon).", "melt and quench of the insulator on the channel with PET-MAD, 10 runs (273 atoms): 645 to 2,312 s each on 16 vCPUs (AMD EPYC, Intel Xeon).", "r²SCAN relaxation of the stack in our DFT code, 10 runs (369 atoms): 229 to 642 s each on 16 vCPUs (Intel Xeon)."]}